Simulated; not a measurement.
{"formula": "AgCuF3", "space_group": "P-1", "property": "effective masses", "method": {"name": "r²SCAN without spin–orbit coupling or phonons, as the bare bands' conductivity masses, averaged over each edge's carriers at 300 K", "program": "The DFT code and BoltzTraP2 26.3.1"}, "notes": ["A carrier's mass is the harmonic mean over directions.", "The distance to the next band is the least at one k-point, among the states within 0.1 eV of the edge.", "The moments are held in their order, which a real crystal may have lost at 300 K. Another order, even of nearly the same energy, can halve or double a heavy mass.", "The remaining notes are on the crystal's structure and ground state.", "r²SCAN can choose the wrong magnetic order, or give one to a crystal that really has none."], "caution": "Some of these results are doubtful; see the notes after them.", "structure": {"cell": {"a": 5.555, "b": 5.553, "c": 8.08, "alpha": 89.12, "beta": 89.38, "gamma": 85.67}, "sites": [["Ag", "2i", 0.034, 0.5031, 0.2503], ["Ag", "2i", 0.4647, 0.0123, 0.7502], ["Cu", "1a", 0, 0, 0], ["Cu", "1b", 0, 0, 0.5], ["Cu", "1e", 0.5, 0.5, 0], ["Cu", "1h", 0.5, 0.5, 0.5], ["F", "2i", 0.0261, 0.9229, 0.7277], ["F", "2i", 0.1867, 0.2674, 0.9644], ["F", "2i", 0.2336, 0.3126, 0.5357], ["F", "2i", 0.2858, 0.7868, 0.4519], ["F", "2i", 0.2922, 0.7917, 0.044], ["F", "2i", 0.4938, 0.4202, 0.2279]], "relaxed_in": "r²SCAN", "starting_structure": "a calculated one from the Materials Project"}, "values": {"electron_mass_mₑ": 7.1, "electron_masses_by_direction_mₑ": {"at 42° from the normal to the bc plane": 3.5, "at 42° from b": 13, "along c": 16}, "electron_density_of_states_mass_mₑ": 13, "effective_density_of_conduction_states_at_300_K_per_cm3": 1.2e+21, "distance_to_the_next_conduction_band_of_its_spin_eV": 0.0, "hole_mass_mₑ": 5.7, "hole_masses_by_direction_mₑ": {"at 2° from c": 4.2, "at 43° from b": 6.5, "at 43° from the normal to the bc plane": 7.2}, "hole_density_of_states_mass_mₑ": 11, "effective_density_of_valence_states_at_300_K_per_cm3": 9.4e+20, "distance_to_the_next_valence_band_of_its_spin_eV": 0.0}, "ground_state": {"method": "r²SCAN", "program": "dft", "energy_above_hull_meV_per_atom": 0, "magnetic_order": "antiferromagnetic"}, "notes_on_the_results": {"notes": ["HSE06 puts a band edge in another valley, so the masses may differ from these.", "The gap of these bands, 1.34 eV, is well under HSE06's, 3.78, but HSE06 can overstate the gaps of such compounds, so either may be the nearer.", "The magnetic cell is twice as large as the crystal's primitive cell. That folds the bands, so the next band can be the same one, brought from another wavevector.", "The remaining notes are on the crystal's structure and ground state.", "Without a U, the gap in r²SCAN of a compound with moments on an open d shell can be several times too narrow."], "on_the_method": {"known_error": "We have no test on magnets or on bands as narrow as its electrons' and holes', whose masses depend strongly on the functional, and whose real carriers often hop as small polarons."}}, "run_times": {"this_property": ["r²SCAN single point with band energies, 11 runs (40 atoms, 90 k-points, spin-polarised): from 62 s (bands at 2 k-points) to 5.3 min (bands at 151 k-points) on 16 vCPUs, summing to 38 min.", "BoltzTraP2, band interpolation and Boltzmann transport (40 atoms, 28 bands, 642 irreducible k-points): 42 s on 4 vCPUs (AMD EPYC).", "Together these used 10 vCPU-hours."]}}